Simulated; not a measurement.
{"formula": "W17O47", "space_group": "P2/m", "property": "relaxed structure and formation energy", "method": {"name": "r²SCAN+U (U = 3 eV on W)", "program": "dft", "known_error": "On oxides and halides with a U in our tests, it missed measured formation enthalpies by 0.03 eV per atom and volumes by 1% on average."}, "notes": ["A learned potential took the relaxation's first steps, and DFT finished it. No distortion of lower symmetry was looked for, except any that an order of spins or orbitals brings, so the crystal may be unstable against one.", "The values with spin–orbit coupling rest on a further run, with no atom moved and the spins started along c. All the others leave it out.", "The hull is built from a list of measured and predicted phases of these elements, in the same method. Most of those were relaxed by a learned potential and then loosely by DFT, which in a few left the potential's cell as it was.", "The energies of the metals with a U, and of O₂, F₂ and Cl₂, each have a shift that is fitted to measured formation enthalpies.", "The states at the Fermi level are averaged over about 0.1 eV.", "A label such as W1 counts that element's sites, in the structure's order.", "The formation energy is relative to W's fitted energy and O₂'s fitted energy.", "Our list of phases has no other structure of this formula, so none was compared.", "The formation energy isn't corrected for spin–orbit coupling.", "The magnetic orders were compared without spin–orbit coupling, which is strong on W, and can change which is lowest.", "r²SCAN+U can choose the wrong magnetic order, or give one to a crystal that really has none.", "A U can give moments to a compound with one d electron that really has none, as it does the metal SrVO₃, and VO₂, whose ions really pair."], "caution": "Some of these results are doubtful; see the notes after them.", "values": {"formation_energy_eV_per_atom": -2.182, "energy_above_hull_meV_per_atom": 0, "band_gap_eV": 0.0, "states_at_fermi_level_per_eV_per_atom": 0.06, "unenhanced_sommerfeld_coefficient_mJ_per_K2_per_mol_of_atoms": 0.15, "density_g_per_cm3": 7.42, "volume_Å3_per_atom": 13.55, "magnetic_order": "ferromagnetic", "kind_of_order_is_decided_in_this_method": false, "net_moment_μB_per_formula_unit": 4.45, "band_gap_with_spin_orbit_eV": 0.0, "states_at_fermi_level_with_spin_orbit_per_eV_per_atom": 0.07, "dimensions_of_bonding": 3, "is_polar": false, "nearest_neighbours_Å": {"W–O": 1.78}, "neighbours": {"W1, W2, W6 and W9": "6 O at 1.79 to 2.21 Å [WO₆ octahedron, uneven bonds, angles 69 to 104°]", "W3, W4 and W8": "6 O at 1.78 to 2.10 Å [WO₆ octahedron, uneven bonds, angles 70 to 106°]", "W5": "7 O at 1.89 to 2.08 Å [WO₇ pentagonal bipyramid]", "W7": "6 O at 1.89 to 2.06 Å [WO₆ octahedron, angles 84 to 101°]", "O1, O2, O3, O7, O10, O14, O16, O17, O18, O19, O20, O21, O22, O23 and O24": "2 W at 1.79 to 2.00 Å (156 to 180° apart)", "O4, O9 and O15": "3 W at 2.00 to 2.10 Å", "O5, O6 and O12": "2 W (1 at 1.78 to 1.80 and 1 at 2.03 to 2.06 Å) (152 to 167° apart)", "O8 and O13": "3 W at 1.96 to 2.21 Å", "O11": "2 W at 1.85 and 1.93 Å (151° apart)"}, "shortest_distances_of_other_pairs_Å": {"W–W": 3.27}, "lowest_mixture_of_other_formulas": [{"formula": "W9O26", "space_group": "P2/c", "share_of_atoms": 0.889, "formation_energy_eV_per_atom": -2.189, "structure_is_by_analogy": true}, {"formula": "WO2", "space_group": "P4_2/mnm", "share_of_atoms": 0.111, "formation_energy_eV_per_atom": -1.988, "structure_is_from": "the Materials Project"}], "energy_above_that_mixture_meV_per_atom": -16}, "measured": ["Measured: volume 13.41 Å³/atom (diffraction)."], "structure": {"cell": {"a": 12.415, "b": 3.788, "c": 18.912, "beta": 102.74}, "sites": [["W", "1a", 0, 0, 0], ["W", "2m", 0.003, 0, 0.1945], ["W", "2m", 0.0778, 0, 0.6239], ["W", "2m", 0.218, 0, 0.465], ["W", "2m", 0.259, 0, 0.7844], ["W", "2m", 0.281, 0, 0.9598], ["W", "2m", 0.3064, 0, 0.2878], ["W", "2m", 0.3898, 0, 0.6493], ["W", "2m", 0.4705, 0, 0.1437], ["O", "1b", 0, 0.5, 0], ["O", "2m", 0.0332, 0, 0.106], ["O", "2m", 0.0722, 0, 0.4007], ["O", "2m", 0.093, 0, 0.733], ["O", "2m", 0.1197, 0, 0.5396], ["O", "2m", 0.1408, 0, 0.2487], ["O", "2m", 0.1608, 0, 0.9984], ["O", "2m", 0.1734, 0, 0.86], ["O", "2m", 0.2425, 0, 0.6753], ["O", "2m", 0.2804, 0, 0.3881], ["O", "2m", 0.3384, 0, 0.5495], ["O", "2m", 0.3623, 0, 0.1931], ["O", "2m", 0.3729, 0, 0.882], ["O", "2m", 0.3935, 0, 0.0456], ["O", "2m", 0.4112, 0, 0.7626], ["O", "2m", 0.463, 0, 0.3371], ["O", "2n", 0.0101, 0.5, 0.8045], ["O", "2n", 0.0809, 0.5, 0.631], ["O", "2n", 0.2149, 0.5, 0.4703], ["O", "2n", 0.2595, 0.5, 0.7831], ["O", "2n", 0.2874, 0.5, 0.9563], ["O", "2n", 0.3043, 0.5, 0.2853], ["O", "2n", 0.3836, 0.5, 0.6517], ["O", "2n", 0.4793, 0.5, 0.1419]], "relaxed_in": "r²SCAN+U (U = 3 eV on W)", "before_relaxation": {"source": "a calculated one from the Materials Project", "space_group": "P2/m", "cell": {"a": 12.595, "b": 3.856, "c": 19.282, "beta": 102.09}, "sites": [["W", "1a", 0, 0, 0], ["W", "2m", 0.0027, 0, 0.1932], ["W", "2m", 0.0792, 0, 0.6259], ["W", "2m", 0.2115, 0, 0.4652], ["W", "2m", 0.2573, 0, 0.7853], ["W", "2m", 0.2807, 0, 0.9605], ["W", "2m", 0.3054, 0, 0.2879], ["W", "2m", 0.3893, 0, 0.6486], ["W", "2m", 0.4748, 0, 0.1463], ["O", "1b", 0, 0.5, 0], ["O", "2m", 0.0339, 0, 0.1028], ["O", "2m", 0.0702, 0, 0.393], ["O", "2m", 0.0897, 0, 0.7339], ["O", "2m", 0.1181, 0, 0.5398], ["O", "2m", 0.145, 0, 0.2447], ["O", "2m", 0.154, 0, 0.9988], ["O", "2m", 0.1673, 0, 0.8607], ["O", "2m", 0.2418, 0, 0.676], ["O", "2m", 0.2794, 0, 0.3808], ["O", "2m", 0.3396, 0, 0.5514], ["O", "2m", 0.355, 0, 0.1985], ["O", "2m", 0.3707, 0, 0.8849], ["O", "2m", 0.3831, 0, 0.0445], ["O", "2m", 0.409, 0, 0.7615], ["O", "2m", 0.461, 0, 0.3374], ["O", "2n", 0.003, 0.5, 0.8056], ["O", "2n", 0.0842, 0.5, 0.6312], ["O", "2n", 0.212, 0.5, 0.4671], ["O", "2n", 0.2572, 0.5, 0.7845], ["O", "2n", 0.2793, 0.5, 0.9567], ["O", "2n", 0.3042, 0.5, 0.2851], ["O", "2n", 0.3856, 0.5, 0.6529], ["O", "2n", 0.4786, 0.5, 0.143]]}}, "notes_on_the_results": {"notes": ["One compound that might be among its lowest competing phases, W₈O₂₁ (from the Materials Project, space group Pbam, with 116 atoms in its primitive cell), went uncalculated, so the energy above the hull may be too low.", "By an estimate, a mixture with W₁₈O₄₉ (from the Materials Project, space group P2/m), which is not calculated here, lies about 4 meV per atom below the lowest calculated mixture of competing phases. The estimate rests on a stored DFT result in the DFT code's r²SCAN+U.", "The relaxed crystal is itself among the listed phases, one from the Materials Project, and the Materials Project or the COD lists a sample in its space group.", "The magnetic order is undecided, since the lowest states are too close to rank with confidence.", "Occupations of the d shells' natural orbitals, out of 1 for each spin, with U = 3 eV on W: W1, majority 0.85, 0.48, 0.46, 0.36, 0.33 and minority 0.34, 0.32, 0.23, 0.21, 0.16; W2, majority 0.42, 0.41, 0.38, 0.37 × 2 and minority 0.37, 0.36, 0.31, 0.30 × 2; W3, 0.38 × 2, 0.37, 0.34, 0.33 in both spins; W4, majority 0.45, 0.39, 0.38, 0.36, 0.35 and minority 0.41, 0.37, 0.35, 0.30, 0.28. Other sites are left out.", "The electrons with a U may settle in several states, and this is the lowest that a search found in this cell.", "Its Fermi level lies about 1.4 eV above a gap of about 1.0 eV, with 8 electrons between them for every 64 atoms.", "The crystal comes out as a metal with its U, which suits insulators: a U favours moments, and an order of charges or orbitals that would open a gap can be missed."]}, "run_times": {"relaxation_and_ground_state": ["The learned potential PET-MAD, first guess at the structure, which DFT may not use (64 atoms): 27 s on 4 vCPUs (AMD EPYC).", "r²SCAN+U single point, 32 runs: from 44 s (64 atoms, 24 k-points, light settings) to 23 min (64 atoms, 108 k-points, spin-polarised) on 16 vCPUs, summing to 2.0 h.", "r²SCAN+U search for the lowest filling of the orbitals, 2 runs (64 atoms, 4 k-points, spin-polarised, light settings): 33 s to 4.0 min each on 16 vCPUs (AMD EPYC).", "r²SCAN+U relaxation, with its SCF unconverged, 2 runs (64 atoms, 42 k-points, spin-polarised): 8.8 min and 43 min (4 steps) on 16 vCPUs (AMD EPYC).", "r²SCAN+U relaxation, 3 runs (spin-polarised): from 27 min (128 atoms, 24 k-points, 9 steps) to 89 min (64 atoms, 42 k-points, 9 steps) on 32 vCPUs (AMD EPYC), summing to 3.4 h.", "r²SCAN+U relaxation, 5 runs (64 atoms): from 9.3 min (42 k-points, 8 steps) to 2.0 h (108 k-points, spin-polarised, 7 steps) on 16 vCPUs, summing to 3.8 h.", "r²SCAN+U single point with band energies (64 atoms, 108 k-points, bands at 111 k-points, spin-polarised): 11 min on 16 vCPUs (AMD EPYC).", "r²SCAN+U single point with density of states (64 atoms, 30 k-points, 240-point k-mesh for the density of states, spin-polarised): 5.4 min on 16 vCPUs (AMD EPYC).", "r²SCAN+U+SOC single point with density of states (64 atoms, 30 k-points, 240-point k-mesh for the density of states): 38 min on 32 vCPUs (AMD EPYC).", "Together these used 241 vCPU-hours."]}}